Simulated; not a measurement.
{"formula": "YFeO3", "space_group": "Pnma", "property": "orbital make-up of the electronic states", "method": {"name": "r²SCAN+U (U = 2.5 eV on Fe), with Löwdin's projections of the states", "program": "our DFT code", "known_error": "In our tests on eleven compounds of Cr to Ni, VASP's U, which acts on other orbitals than our DFT code's, gave the d states 1 to 9 points more of the valence edge, in one made the lowest empty state another band's, and moved the d states' centre up by up to 0.4 eV and the anion's p down by up to 0.6 in the five where those were compared, while another choice of orbitals often changes a share by 10 to 60% of itself."}, "notes": ["Our DFT code projects the states on free atoms' orbitals, made orthogonal by Löwdin's method, and our own script averages over energy, so counts and shares are approximate.", "A shell's centre is the mean energy of the middle 80% of its filled states, over all its element's atoms, and its marks are the means around their 10% and 90% points. Its count includes its share of the bonds, so a formally empty shell has one too.", "What a shell has below the lowest energy that is counted, as in the 2s bands of N, O and F, is left out, so its count can be short.", "Energies are from the valence-band top, and states are counted down to −12 eV. A shell may have gaps between its marks, so its centre is a mean and needn't be a level. Weight in a distant band can pull a mark far out, and the centre too.", "The U lowers the filled states of the shell that it acts on and raises the empty ones, so these figures depend on its size.", "The shares of the highest filled and the lowest empty state are means over any states that are degenerate with them. Those within 0.3 eV can differ, since a flatter band nearby can outweigh that state.", "The rest of the states lies in shells that aren't named, such as most elements' outer s, or in no orbital, as between the atoms. Most metals' empty p shells aren't projected on, so their neighbours' counts and shares take in part of that weight.", "The d shell of Y is wide enough to take in part of the neighbours' states, so its weight in the filled states can be too high.", "The remaining notes are on the crystal's structure and ground state.", "In our tests on oxides, the gap in r²SCAN with a U missed measured ones by 0.5 eV on average, and was about as often too wide as too narrow.", "r²SCAN+U can choose the wrong magnetic order, or give one to a crystal that really has none."], "structure": {"cell": {"a": 5.601, "b": 7.629, "c": 5.285}, "sites": [["Y", "4c", 0.0687, 0.25, 0.4811], ["Fe", "4a", 0, 0, 0], ["O", "4c", 0.459, 0.25, 0.6127], ["O", "8d", 0.1958, 0.558, 0.6929]], "relaxed_in": "r²SCAN+U (U = 2.5 eV on Fe)", "starting_structure": "a measured one from the Crystallography Open Database"}, "values": {"filled_shells": {"Y 4d": {"electrons_per_atom": 1.2, "centre_eV": -3.06, "lower_mark_eV": -5.3, "upper_mark_eV": -1.3}, "Fe 3d": {"electrons_per_atom": 5.7, "centre_eV": -5.45, "lower_mark_eV": -6.5, "upper_mark_eV": -1.5}, "O 2p": {"electrons_per_atom": 5.1, "centre_eV": -2.48, "lower_mark_eV": -5.1, "upper_mark_eV": -0.8}}, "shares_within_0.3_eV_of_the_valence_band_top_percent": {"O 2p": 75, "Fe 3d": 19, "Y 4d": 2, "the rest": 4}, "shares_within_0.3_eV_of_the_conduction_band_bottom_percent": {"Fe 3d": 88, "O 2p": 8, "Y 4d": 2, "the rest": 1}, "shares_of_the_highest_filled_state_percent": {"O 2p": 77, "Fe 3d": 18, "Y 4d": 2, "the rest": 4}, "shares_of_the_lowest_empty_state_percent": {"Fe 3d": 85, "Y 4d": 7, "O 2p": 6, "the rest": 2}}, "ground_state": {"method": "r²SCAN+U", "program": "our DFT code", "energy_above_hull_meV_per_atom": 0, "magnetic_order": "antiferromagnetic"}, "run_times": {"this_property": ["Our DFT code, r²SCAN+U single point with density of states (20 atoms, 100 k-points, 880-point k-mesh for the density of states, spin-polarised): 83 s on 16 vCPUs (AMD EPYC)."]}}